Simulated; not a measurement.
{"formula": "Ca2AgSi3", "space_group": "Fmmm", "property": "Seebeck coefficient against doping and temperature", "of": {"carriers": "electrons"}, "method": {"name": "Boltzmann equation at a constant relaxation time, on r²SCAN's bands with spin–orbit coupling", "program": "The DFT code and BoltzTraP2 26.3.1", "known_error": "In our tests on six undoped semimetals at 300 K, it had the wrong sign in four, and missed the measured coefficients by 9 to 177 μV/K. In later tests with the DFT code on ScAs and WSi₂, whose bands overlap by over 1 eV, it had the right signs, and missed their small coefficients by up to 7 μV/K. Our only test on a doped crystal whose bands overlap by over 0.1 eV in r²SCAN was Cu₃SbSe₄, which is really a semiconductor, and there it missed measured coefficients by up to 340 μV/K."}, "notes": ["Each mass is that of one parabolic band with as many electrons and the same conductivity or Seebeck coefficient. Those are of the electrons alone, and count the undoped crystal's own among them.", "The values without an axis are for grains of all orientations side by side.", "While one sign of carrier conducts, the coefficient depends on how the relaxation time changes with energy, and not on its length. The second set of values has scattering in proportion to the density of states, which in doped crystals missed measurements by more, nearly always falling short, and sometimes had the wrong sign. Among undoped semimetals it had the measured sign in CoSi, NbP, NbAs, TaAs and ScAs, but on r²SCAN's bands not in Fe₂VAl.", "Doping only moves the Fermi level in the static crystal's bands, which is crude at 10²¹ per cm³. Phonon drag and polarons are left out, and whether the crystal can be so doped or so heated isn't calculated."], "caution": "Some of these results are doubtful; see the notes after them.", "structure": {"cell": {"a": 8.295, "b": 8.657, "c": 14.351}, "sites": [["Ca", "8f", 0.25, 0.25, 0.25], ["Ca", "8h", 0, 0.2473, 0], ["Ag", "8i", 0, 0, 0.3334], ["Si", "8i", 0, 0, 0.162], ["Si", "16n", 0.2441, 0, 0.081]], "relaxed_in": "r²SCAN", "starting_structure": "a measured one from the Crystallography Open Database"}, "values": {"net_doping_per_cm3": [1e+18, 1e+19, 1e+20, 1e+21], "seebeck_coefficient_microvolt_per_K": {"300 K": [-4, -4, -4, -11], "600 K": [-10, -10, -10, -23], "900 K": [-16, -16, -18, -34]}, "seebeck_coefficient_with_scattering_by_density_of_states_microvolt_per_K": {"300 K": [-5, -5, -5, 16], "600 K": [-6, -6, -5, 15], "900 K": [-8, -8, -6, 9]}, "seebeck_coefficient_by_axis_microvolt_per_K": {"a": {"300 K": [-4, -4, -4, -12], "600 K": [-12, -12, -12, -25], "900 K": [-22, -22, -23, -36]}, "b": {"300 K": [6, 6, 6, 4], "600 K": [12, 12, 11, 4], "900 K": [17, 17, 16, 3]}, "c": {"300 K": [-13, -13, -12, -16], "600 K": [-24, -24, -25, -36], "900 K": [-33, -33, -35, -51]}}, "conductivity_over_relaxation_time_1e18_per_ohm_m_s": {"300 K": [76, 76, 76, 86], "600 K": [76, 76, 77, 88], "900 K": [78, 78, 79, 91]}, "conductivity_over_relaxation_time_by_axis_1e18_per_ohm_m_s": {"a": {"300 K": [110, 110, 110, 130], "600 K": [110, 110, 110, 130], "900 K": [120, 120, 120, 140]}, "b": {"300 K": [52, 52, 52, 47], "600 K": [53, 53, 52, 48], "900 K": [54, 54, 53, 50]}, "c": {"300 K": [63, 63, 64, 81], "600 K": [63, 63, 65, 84], "900 K": [66, 66, 68, 87]}}, "undoped_seebeck_coefficient_microvolt_per_K": {"300 K": -4, "600 K": -10, "900 K": -16}, "undoped_seebeck_coefficient_with_scattering_by_density_of_states_microvolt_per_K": {"300 K": -5, "600 K": -6, "900 K": -8}, "undoped_seebeck_coefficient_by_axis_microvolt_per_K": {"a": {"300 K": -4, "600 K": -12, "900 K": -22}, "b": {"300 K": 6, "600 K": 12, "900 K": 17}, "c": {"300 K": -13, "600 K": -24, "900 K": -33}}, "undoped_conductivity_over_relaxation_time_1e18_per_ohm_m_s": {"300 K": 76, "600 K": 76, "900 K": 78}, "undoped_conductivity_over_relaxation_time_by_axis_1e18_per_ohm_m_s": {"a": {"300 K": 110, "600 K": 110, "900 K": 120}, "b": {"300 K": 53, "600 K": 53, "900 K": 54}, "c": {"300 K": 63, "600 K": 63, "900 K": 66}}, "undoped_carriers_of_each_sign_per_cm3": {"300 K": 7.8e+20, "600 K": 8.1e+20, "900 K": 8.7e+20}, "fermi_level_above_the_conduction_band_bottom_eV": {"300 K": [0.44, 0.45, 0.46, 0.61], "600 K": [0.44, 0.45, 0.46, 0.6], "900 K": [0.44, 0.44, 0.46, 0.58]}, "conductivity_mass_in_electron_masses": {"300 K": [0.57, 0.57, 0.58, 0.68], "600 K": [0.59, 0.59, 0.6, 0.68], "900 K": [0.61, 0.61, 0.61, 0.68]}, "seebeck_mass_in_electron_masses": {"300 K": [0.6, 0.6, 0.6, 0.98], "600 K": [0.66, 0.66, 0.68, 1.1], "900 K": [0.77, 0.77, 0.79, 1.1]}, "highest_power_factor_over_relaxation_time_1e10_W_per_m_K2_s": {"300 K": 0.98, "600 K": 4.8, "900 K": 10}, "doping_at_that_power_factor_per_cm3": {"300 K": 1e+21, "600 K": 1e+21, "900 K": 1e+21}, "seebeck_coefficient_at_that_power_factor_microvolt_per_K": {"300 K": -11, "600 K": -23, "900 K": -34}, "overlap_of_these_bands_eV": 1.23}, "ground_state": {"method": "r²SCAN", "program": "dft", "energy_above_hull_meV_per_atom": 0, "magnetic_order": "none"}, "notes_on_the_results": {"notes": ["The undoped crystal's own electrons and holes change the coefficient by 10 μV/K or more up to 10²⁰ per cm³ at 300 K, up to 10²¹ at 600 K and up to 10²¹ at 900 K, and the second set's often at heavier doping and lower temperature too. Those values hang on the overlap, and on giving electrons and holes the same relaxation time. r²SCAN can close a real gap. HSE06 gives these bands no gap.", "The bands have an overlap of 1.23 eV, against an overlap of 1.25 eV without spin–orbit coupling. A narrow gap or an overlap can change much with the method, and these results with it.", "Within 0.3 eV of their bottom, the conduction bands have minima at a point near k = (0, 0.31, 0) (2 valleys). Here k is in the reciprocal axes of the conventional cell. Valleys with a barrier of under 15 meV between them count as one.", "BoltzTraP2 interpolated the bands from 723 k-points that symmetry leaves distinct, and misses further points in and around the overlap by about 7 meV.", "If the real crystal has a gap, even HSE06 may leave it too narrow or closed, since the structure was relaxed without one, which can move the bonds that set it.", "The undoped values hang on the overlap, and the coefficient above all on the assumption that electrons and holes have the same relaxation time.", "The highest power factor is sought among the dopings of 10¹⁷ to 10²¹ per cm³ that give the coefficient the carriers' own sign, and leave the Fermi level within 0.5 eV of the overlap. At 300, 600 and 900 K it is still rising at one of those limits. At 300, 600 and 900 K its coefficient is under 100 μV/K in size, so the carriers' own conduction of heat would leave a poor thermoelectric."]}, "run_times": {"this_property": ["r²SCAN+SOC single point with band energies, 4 runs (12 atoms, 200 k-points): from 24 s (bands at 32 k-points) to 88 s (bands at 262 k-points) on 16 vCPUs (AMD EPYC), summing to 4.4 min.", "BoltzTraP2, band interpolation and Boltzmann transport (12 atoms, 13 bands, 723 irreducible k-points): 17 s on 4 vCPUs (AMD EPYC).", "BoltzTraP2, band interpolation and search for valleys (12 atoms, 13 bands, 723 irreducible k-points): 12 s on 4 vCPUs (AMD EPYC).", "Together these used 72 vCPU-minutes."]}}